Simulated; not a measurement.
{"formula": "Zr6MnRu5", "space_group": "Immm", "property": "plasma frequency and Fermi velocity", "method": {"name": "r²SCAN", "program": "The DFT code and BoltzTraP2 26.3.1", "known_error": "In our tests on 28 metals, its plasma frequencies missed the measured ones by 13% in the median and were mostly too high, most of all in the magnets Fe and FeSn, at 1.7 and 2.6 times the measured."}, "notes": ["BoltzTraP2 interpolated the bands from 3306 irreducible k-points. The sums over the Fermi surface are at 300 K, without spin–orbit coupling. The plasma frequency is Drude's, unscreened. All electrons are taken to have one mean free path λ, which isn't calculated. Correlations that make electrons heavier are left out."], "values": {"plasma_frequency_eV": 4.6, "rms_fermi_velocity_1e5_m_per_s": 7.33, "resistivity_times_mean_free_path_1e-16_ohm_m2": 17.8, "lowest_plasma_frequency_eV": 4.53, "highest_plasma_frequency_eV": 4.69, "resistivity_times_mean_free_path_along_best_axis_1e-16_ohm_m2": 17.1, "resistivity_times_mean_free_path_along_worst_axis_1e-16_ohm_m2": 18.3}, "structure": {"cell": {"a": 4.592, "b": 6.496, "c": 13.771}, "sites": [["Zr", "4g", 0, 0.2461, 0], ["Zr", "8l", 0, 0.252, 0.3352], ["Mn", "2b", 0, 0.5, 0.5], ["Ru", "2c", 0.5, 0.5, 0], ["Ru", "4i", 0, 0, 0.1667], ["Ru", "4j", 0.5, 0, 0.3331]], "relaxed_in": "r²SCAN", "starting_structure": "a calculated one from the Alexandria database"}, "ground_state": {"method": "r²SCAN", "program": "dft", "energy_above_hull_meV_per_atom": 31, "magnetic_order": "none"}, "notes_on_the_results": {"notes": ["The plasma frequency is 4.69 eV along b, 4.59 along a and 4.53 along c, with a root mean square of 4.60. On their own k-mesh, these sums have 0.26 states per eV and atom at the Fermi level.", "The resistivity times λ is 17.1 × 10⁻¹⁶ Ω m² along b, 17.9 along a and 18.3 along c, with a harmonic mean of 17.8."]}, "run_times": {"this_property": ["r²SCAN single point with band energies, 13 runs (12 atoms, 240 k-points): from 9 s (bands at 66 k-points) to 33 s (bands at 827 k-points) on 16 vCPUs (AMD EPYC), summing to 5.3 min.", "BoltzTraP2, band interpolation and Boltzmann transport, 4 runs (12 atoms, 7 bands): from 4 s (66 irreducible k-points) to 14 s (1,178 irreducible k-points) on 4 vCPUs (AMD EPYC), summing to 33 s.", "BoltzTraP2, band interpolation and Boltzmann transport (12 atoms, 7 bands, 3,306 irreducible k-points): 40 s on 32 vCPUs (AMD EPYC).", "Together these used 1.8 vCPU-hours."]}}